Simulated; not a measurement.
{"formula": "Ti2NbNi2Zn2", "space_group": "R-3m", "property": "Bader charges", "method": {"name": "r²SCAN, with Bader's analysis of the density", "program": "our DFT code", "known_error": "In our tests on over 100 crystals, our DFT code's and VASP's mean charges of an element differed by 0.01 e in the median, and by about 0.3 e at most, in perchlorates, where our DFT code's match a calculation with all the electrons."}, "notes": ["A Bader charge is not an oxidation state: in a salt it's usually smaller, and in an alloy it also counts how the atoms share the space.", "Our own script averages the atoms' charges, and gives any maximum of the density on a bond between two like atoms of a non-metal or metalloid to those atoms.", "Electrons between the atoms, as in an electride, count as an atom's unless the density has a maximum there."], "values": {"mean_charges_e": {"Ti": 1.2, "Nb": 0.38, "Ni": -1.19, "Zn": -0.2}, "mean_basin_volumes_Å3": {"Ti": 10.8, "Nb": 16.1, "Ni": 16.2, "Zn": 15.7}}, "structure": {"cell": {"a": 4.21, "c": 19.847}, "sites": [["Ti", "6c", 0, 0, 0.3977], ["Nb", "3a", 0, 0, 0], ["Ni", "6c", 0, 0, 0.2598], ["Zn", "6c", 0, 0, 0.1382]], "relaxed_in": "r²SCAN", "starting_structure": "a calculated one from the Alexandria database"}, "ground_state": {"method": "r²SCAN", "program": "our DFT code", "energy_above_hull_meV_per_atom": 120, "magnetic_order": "none"}, "run_times": {"this_property": ["Our DFT code, r²SCAN single point with Bader charges (7 atoms, 864 k-points): 27 s on 4 vCPUs (AMD EPYC)."]}}